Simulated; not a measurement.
{"series": "On the fivefold site of the (01-12) face of a trifluoride of corner-sharing octahedra, a metal atom takes 2 CH₃ in exchange for the surface's halide", "what_changes": "the compound", "about": "These values are gathered from the members' own records, and the series may have further members that aren't given here. A pair of members is compared in the methods that have both. The methods disagree on it if two put it in opposite orders, each by more than any stated margin, and it's otherwise too close to tell if one is within that margin. Signs are counted likewise. A percentage is null where the mean size is within the margin. Agreement between methods doesn't show that they're right.", "quantities": [{"quantity": "the energy to take up the last ligand from its acid, in eV", "methods_and_checks": ["A model of a step in thermal atomic layer etching. Materials and reagents are varied systematically, so this pair needn't be a known or workable etch. Each value is the energy of its equation's right side less the left, so a large positive one is a very unfavourable step. What isn't in square brackets is a gas. Each gas is the one written molecule, though some would condense or form dimers, as those of Al and Ga do strongly. Plane-wave PAW DFT, with no zero-point terms. Learned potentials proposed the structures, r²SCAN+rVV10 converged them, and any other method is a single point on those. RPBE has no dispersion term, so can put a state that dispersion binds, as it does a large adsorbed molecule, far too high. This sort missed our check against the temperatures at which chlorosilanes and TiCl₄ begin to etch fluoride powders, which tests only an order. Over 17 cases, the energy of an atom's whole removal from one flat face in r²SCAN+rVV10 put 28 of 38 like pairs (74%) in the measured order, where the mark was 75% and chance gives 50%. Those cases rest on seven slabs, and no other ligand or sort of surface was tested. With two or more ligands on the atom, one search alone can miss a far lower form. "], "members": [{"member": "AlF₃", "note": "[Al with 1 CH₃] + CH₄ → [Al with 2 CH₃] + HF. With 2 CH₃, a form with a ligand on a neighbouring atom may lie lower. With 2 CH₃, a ligand is mainly bonded to a neighbouring Al atom. By a learned potential, the surface with 1 CH₃ on its Al atom and 1 F fewer is metastable by about 0.7 eV.", "r²SCAN+rVV10": 3.27, "HSE06-D3(BJ)": 3.01, "rev-vdW-DF2": 3.02, "RPBE": 2.93, "ωB97M-V": 3.15}, {"member": "CrF₃", "note": "[Cr with 1 CH₃] + CH₄ → [Cr with 2 CH₃] + HF. By a learned potential, the surface with 2 CH₃ on its Cr atom and 2 F fewer is metastable by about 1.1 eV. HSE06-D3(BJ), RPBE and rev-vdW-DF2 are less sure here. Its own record lists a doubt.", "r²SCAN+rVV10": 2.29, "HSE06-D3(BJ)": 3.1, "rev-vdW-DF2": 2.26, "RPBE": 2.8}, {"member": "FeF₃", "note": "[Fe with 1 CH₃] + CH₄ → [Fe with 2 CH₃] + HF. In the surface with 1 CH₃ on its Fe atom and 1 F fewer, the gap has all but closed in r²SCAN+rVV10, and the methods can differ much over that. In the surface with 2 CH₃ on its Fe atom and 2 F fewer, the gap has all but closed in r²SCAN+rVV10, and the methods can differ much over that. By a learned potential, the surface with 2 CH₃ on its Fe atom and 2 F fewer is metastable by about 1.0 eV. HSE06-D3(BJ) is less sure here. Its own record lists a doubt.", "r²SCAN+rVV10": 2.07, "HSE06-D3(BJ)": 2.19, "rev-vdW-DF2": 1.74, "RPBE": 2.13}, {"member": "GaF₃", "note": "[Ga with 1 CH₃] + CH₄ → [Ga with 2 CH₃] + HF. With 2 CH₃, a ligand is mainly bonded to a neighbouring Ga atom. By a learned potential, the surface with 2 CH₃ on its Ga atom and 2 F fewer is metastable by about 2.1 eV.", "r²SCAN+rVV10": 1.64, "HSE06-D3(BJ)": 1.54, "rev-vdW-DF2": 1.55, "ωB97M-V": 1.56}]}, {"quantity": "the energy for the atom to leave with its ligands, in eV", "methods_and_checks": ["A model of a step in thermal atomic layer etching. Materials and reagents are varied systematically, so this pair needn't be a known or workable etch. Each value is the energy of its equation's right side less the left, so a large positive one is a very unfavourable step. What isn't in square brackets is a gas. Each gas is the one written molecule, though some would condense or form dimers, as those of Al and Ga do strongly. Plane-wave PAW DFT, with no zero-point terms. Learned potentials proposed the structures, r²SCAN+rVV10 converged them, and any other method is a single point on those. RPBE has no dispersion term, so can put a state that dispersion binds, as it does a large adsorbed molecule, far too high. This sort missed our check against the temperatures at which chlorosilanes and TiCl₄ begin to etch fluoride powders, which tests only an order. Over 17 cases, the energy of an atom's whole removal from one flat face in r²SCAN+rVV10 put 28 of 38 like pairs (74%) in the measured order, where the mark was 75% and chance gives 50%. Those cases rest on seven slabs, and no other ligand or sort of surface was tested. With two or more ligands on the atom, one search alone can miss a far lower form. "], "members": [{"member": "AlF₃", "note": "[Al with 2 CH₃] → [vacancy] + AlF(CH₃)₂. With 2 CH₃, a form with a ligand on a neighbouring atom may lie lower. With 2 CH₃, a ligand is mainly bonded to a neighbouring Al atom. In r²SCAN+rVV10 the vacancy can heal by 0.7 eV.", "r²SCAN+rVV10": 3.33, "HSE06-D3(BJ)": 3.0, "rev-vdW-DF2": 2.63, "RPBE": 1.02, "ωB97M-V": 3.19}, {"member": "CrF₃", "note": "[Cr with 2 CH₃] → [vacancy] + CrF(CH₃)₂. By a learned potential, the surface with 2 CH₃ on its Cr atom and 2 F fewer is metastable by about 1.1 eV. In r²SCAN+rVV10 the vacancy can heal by 1.5 eV. HSE06-D3(BJ), RPBE and rev-vdW-DF2 are less sure here. Its own record lists a doubt. ", "r²SCAN+rVV10": 5.05, "HSE06-D3(BJ)": 3.88, "rev-vdW-DF2": 3.86, "RPBE": 1.49}, {"member": "FeF₃", "note": "[Fe with 2 CH₃] → [vacancy] + FeF(CH₃)₂. In the surface with 2 CH₃ on its Fe atom and 2 F fewer, the gap has all but closed in r²SCAN+rVV10, and the methods can differ much over that. By a learned potential, the surface with 2 CH₃ on its Fe atom and 2 F fewer is metastable by about 1.0 eV. In r²SCAN+rVV10 the vacancy can heal by 0.5 eV. HSE06-D3(BJ) is less sure here. Its own record lists a doubt.", "r²SCAN+rVV10": 3.9, "HSE06-D3(BJ)": 3.1, "rev-vdW-DF2": 3.28, "RPBE": 1.3}, {"member": "GaF₃", "note": "[Ga with 2 CH₃] → [vacancy] + GaF(CH₃)₂. With 2 CH₃, a ligand is mainly bonded to a neighbouring Ga atom. By a learned potential, the surface with 2 CH₃ on its Ga atom and 2 F fewer is metastable by about 2.1 eV. In r²SCAN+rVV10 the vacancy can heal by 1.1 eV.", "r²SCAN+rVV10": 3.16, "HSE06-D3(BJ)": 2.56, "rev-vdW-DF2": 2.27, "RPBE": 0.01, "ωB97M-V": 2.99}], "agreement": {"margin": 0.03, "all methods but RPBE": {"on_each_member's_sign": {"agree": 4, "disagree": 0}, "on_each_pair's_order": {"agree": 6, "disagree": 0}}, "all methods": {"on_each_member's_sign": {"agree": 3, "disagree": 0, "too_close_to_tell": 1}, "on_each_pair's_order": {"agree": 6, "disagree": 0}}, "HSE06-D3(BJ) against r²SCAN+rVV10": {"on_each_member's_sign": {"agree": 4, "disagree": 0}, "on_each_pair's_order": {"agree": 6, "disagree": 0}, "mean_difference": -0.725, "mean_absolute_difference_as_percent_of_the_mean_size": 18.8, "mean_absolute_difference_in_changes_between_members_as_percent_of_their_mean_size": 43.6}, "rev-vdW-DF2 against r²SCAN+rVV10": {"on_each_member's_sign": {"agree": 4, "disagree": 0}, "on_each_pair's_order": {"agree": 6, "disagree": 0}, "mean_difference": -0.85, "mean_absolute_difference_as_percent_of_the_mean_size": 22.0, "mean_absolute_difference_in_changes_between_members_as_percent_of_their_mean_size": 30.4}, "ωB97M-V against r²SCAN+rVV10": {"on_each_member's_sign": {"agree": 2, "disagree": 0}, "on_each_pair's_order": {"agree": 1, "disagree": 0}, "mean_difference": -0.155, "mean_absolute_difference_as_percent_of_the_mean_size": 4.8, "mean_absolute_difference_in_changes_between_members_as_percent_of_their_mean_size": 17.6}, "RPBE against r²SCAN+rVV10": {"on_each_member's_sign": {"agree": 3, "disagree": 0, "too_close_to_tell": 1}, "on_each_pair's_order": {"agree": 6, "disagree": 0}, "mean_difference": -2.9, "mean_absolute_difference_as_percent_of_the_mean_size": 75.3, "mean_absolute_difference_in_changes_between_members_as_percent_of_their_mean_size": 68.9}}}, {"quantity": "the energy of the whole removal from this site, in eV", "methods_and_checks": ["A model of a step in thermal atomic layer etching. Materials and reagents are varied systematically, so this pair needn't be a known or workable etch. Each value is the energy of its equation's right side less the left, so a large positive one is a very unfavourable step. What isn't in square brackets is a gas. Each gas is the one written molecule, though some would condense or form dimers, as those of Al and Ga do strongly. Plane-wave PAW DFT, with no zero-point terms. Learned potentials proposed the structures, r²SCAN+rVV10 converged them, and any other method is a single point on those. RPBE has no dispersion term, so can put a state that dispersion binds, as it does a large adsorbed molecule, far too high. This sort missed our check against the temperatures at which chlorosilanes and TiCl₄ begin to etch fluoride powders, which tests only an order. Over 17 cases, the energy of an atom's whole removal from one flat face in r²SCAN+rVV10 put 28 of 38 like pairs (74%) in the measured order, where the mark was 75% and chance gives 50%. Those cases rest on seven slabs, and no other ligand or sort of surface was tested. With two or more ligands on the atom, one search alone can miss a far lower form. "], "members": [{"member": "AlF₃", "note": "[surface] + 2 CH₄ → [vacancy] + AlF(CH₃)₂ + 2 HF. In r²SCAN+rVV10 the vacancy can heal by 0.7 eV.", "r²SCAN+rVV10": 9.5, "HSE06-D3(BJ)": 8.77, "rev-vdW-DF2": 8.39, "RPBE": 6.78, "ωB97M-V": 9.13}, {"member": "CrF₃", "note": "[surface] + 2 CH₄ → [vacancy] + CrF(CH₃)₂ + 2 HF. In r²SCAN+rVV10 the vacancy can heal by 1.5 eV. HSE06-D3(BJ), RPBE and rev-vdW-DF2 are less sure here. Its own record lists a doubt. ", "r²SCAN+rVV10": 9.4, "HSE06-D3(BJ)": 8.89, "rev-vdW-DF2": 7.96, "RPBE": 6.27}, {"member": "FeF₃", "note": "[surface] + 2 CH₄ → [vacancy] + FeF(CH₃)₂ + 2 HF. The Fe ion's spin changes, on which methods differ much. In r²SCAN+rVV10 the vacancy can heal by 0.5 eV. HSE06-D3(BJ) is less sure here. Its own record lists a doubt.", "r²SCAN+rVV10": 7.45, "HSE06-D3(BJ)": 6.85, "rev-vdW-DF2": 6.06, "RPBE": 4.8, "ωB97M-V": 7.38}, {"member": "GaF₃", "note": "[surface] + 2 CH₄ → [vacancy] + GaF(CH₃)₂ + 2 HF. In r²SCAN+rVV10 the vacancy can heal by 1.1 eV.", "r²SCAN+rVV10": 6.38, "HSE06-D3(BJ)": 5.65, "rev-vdW-DF2": 5.21, "RPBE": 3.79, "ωB97M-V": 6.03}], "agreement": {"margin": 0.03, "all methods but RPBE": {"on_each_member's_sign": {"agree": 4, "disagree": 0}, "on_each_pair's_order": {"agree": 5, "disagree": 1}}, "all methods": {"on_each_member's_sign": {"agree": 4, "disagree": 0}, "on_each_pair's_order": {"agree": 5, "disagree": 1}}, "HSE06-D3(BJ) against r²SCAN+rVV10": {"on_each_member's_sign": {"agree": 4, "disagree": 0}, "on_each_pair's_order": {"agree": 5, "disagree": 1}, "mean_difference": -0.643, "mean_absolute_difference_as_percent_of_the_mean_size": 7.9, "mean_absolute_difference_in_changes_between_members_as_percent_of_their_mean_size": 7.0}, "rev-vdW-DF2 against r²SCAN+rVV10": {"on_each_member's_sign": {"agree": 4, "disagree": 0}, "on_each_pair's_order": {"agree": 6, "disagree": 0}, "mean_difference": -1.28, "mean_absolute_difference_as_percent_of_the_mean_size": 15.6, "mean_absolute_difference_in_changes_between_members_as_percent_of_their_mean_size": 10.7}, "ωB97M-V against r²SCAN+rVV10": {"on_each_member's_sign": {"agree": 3, "disagree": 0}, "on_each_pair's_order": {"agree": 3, "disagree": 0}, "mean_difference": -0.263, "mean_absolute_difference_as_percent_of_the_mean_size": 3.4, "mean_absolute_difference_in_changes_between_members_as_percent_of_their_mean_size": 9.6}, "RPBE against r²SCAN+rVV10": {"on_each_member's_sign": {"agree": 4, "disagree": 0}, "on_each_pair's_order": {"agree": 6, "disagree": 0}, "mean_difference": -2.77, "mean_absolute_difference_as_percent_of_the_mean_size": 33.9, "mean_absolute_difference_in_changes_between_members_as_percent_of_their_mean_size": 14.9}}}, {"quantity": "the energy of the whole removal from the bulk crystal, in eV", "methods_and_checks": ["A model of a step in thermal atomic layer etching. Materials and reagents are varied systematically, so this pair needn't be a known or workable etch. Each value is the energy of its equation's right side less the left, so a large positive one is a very unfavourable step. What isn't in square brackets is a gas. Each gas is the one written molecule, though some would condense or form dimers, as those of Al and Ga do strongly. Plane-wave PAW DFT, with no zero-point terms. Learned potentials proposed the structures, r²SCAN+rVV10 converged them, and any other method is a single point on those. RPBE has no dispersion term, so can put a state that dispersion binds, as it does a large adsorbed molecule, far too high. This sort missed our check against the temperatures at which chlorosilanes and TiCl₄ begin to etch fluoride powders, which tests only an order. Over 17 cases, the energy of an atom's whole removal from one flat face in r²SCAN+rVV10 put 28 of 38 like pairs (74%) in the measured order, where the mark was 75% and chance gives 50%. Those cases rest on seven slabs, and no other ligand or sort of surface was tested. With two or more ligands on the atom, one search alone can miss a far lower form. "], "members": [{"member": "AlF₃", "note": "[Al's share of the crystal] + 2 CH₄ → AlF(CH₃)₂ + 2 HF.", "r²SCAN+rVV10": 7.23, "HSE06-D3(BJ)": 6.67, "rev-vdW-DF2": 6.46, "RPBE": 5.36, "ωB97M-V": 6.92}, {"member": "CrF₃", "note": "[Cr's share of the crystal] + 2 CH₄ → CrF(CH₃)₂ + 2 HF. Its own record lists a doubt.", "r²SCAN+rVV10": 6.91, "HSE06-D3(BJ)": 6.39, "rev-vdW-DF2": 5.86, "RPBE": 4.75, "ωB97M-V": 6.82}, {"member": "FeF₃", "note": "[Fe's share of the crystal] + 2 CH₄ → FeF(CH₃)₂ + 2 HF. The Fe ion's spin changes, on which methods differ much. Its own record lists a doubt.", "r²SCAN+rVV10": 5.51, "HSE06-D3(BJ)": 5.07, "rev-vdW-DF2": 4.41, "RPBE": 3.51, "ωB97M-V": 5.44}, {"member": "GaF₃", "note": "[Ga's share of the crystal] + 2 CH₄ → GaF(CH₃)₂ + 2 HF.", "r²SCAN+rVV10": 4.55, "HSE06-D3(BJ)": 3.95, "rev-vdW-DF2": 3.69, "RPBE": 2.65, "ωB97M-V": 4.24}], "agreement": {"margin": 0.03, "all methods but RPBE": {"on_each_member's_sign": {"agree": 4, "disagree": 0}, "on_each_pair's_order": {"agree": 6, "disagree": 0}}, "all methods": {"on_each_member's_sign": {"agree": 4, "disagree": 0}, "on_each_pair's_order": {"agree": 6, "disagree": 0}}, "HSE06-D3(BJ) against r²SCAN+rVV10": {"on_each_member's_sign": {"agree": 4, "disagree": 0}, "on_each_pair's_order": {"agree": 6, "disagree": 0}, "mean_difference": -0.53, "mean_absolute_difference_as_percent_of_the_mean_size": 8.8, "mean_absolute_difference_in_changes_between_members_as_percent_of_their_mean_size": 5.5}, "rev-vdW-DF2 against r²SCAN+rVV10": {"on_each_member's_sign": {"agree": 4, "disagree": 0}, "on_each_pair's_order": {"agree": 6, "disagree": 0}, "mean_difference": -0.945, "mean_absolute_difference_as_percent_of_the_mean_size": 15.6, "mean_absolute_difference_in_changes_between_members_as_percent_of_their_mean_size": 12.5}, "ωB97M-V against r²SCAN+rVV10": {"on_each_member's_sign": {"agree": 4, "disagree": 0}, "on_each_pair's_order": {"agree": 6, "disagree": 0}, "mean_difference": -0.195, "mean_absolute_difference_as_percent_of_the_mean_size": 3.2, "mean_absolute_difference_in_changes_between_members_as_percent_of_their_mean_size": 10.0}, "RPBE against r²SCAN+rVV10": {"on_each_member's_sign": {"agree": 4, "disagree": 0}, "on_each_pair's_order": {"agree": 6, "disagree": 0}, "mean_difference": -1.98, "mean_absolute_difference_as_percent_of_the_mean_size": 32.8, "mean_absolute_difference_in_changes_between_members_as_percent_of_their_mean_size": 10.3}}}, {"quantity": "the energy to take up the last ligand from another reagent, in eV", "methods_and_checks": ["A model of a step in thermal atomic layer etching. Materials and reagents are varied systematically, so this pair needn't be a known or workable etch. Each value is the energy of its equation's right side less the left, so a large positive one is a very unfavourable step. What isn't in square brackets is a gas. Each gas is the one written molecule, though some would condense or form dimers, as those of Al and Ga do strongly. Plane-wave PAW DFT, with no zero-point terms. Learned potentials proposed the structures, r²SCAN+rVV10 converged them, and any other method is a single point on those. RPBE has no dispersion term, so can put a state that dispersion binds, as it does a large adsorbed molecule, far too high. This sort missed our check against the temperatures at which chlorosilanes and TiCl₄ begin to etch fluoride powders, which tests only an order. Over 17 cases, the energy of an atom's whole removal from one flat face in r²SCAN+rVV10 put 28 of 38 like pairs (74%) in the measured order, where the mark was 75% and chance gives 50%. Those cases rest on seven slabs, and no other ligand or sort of surface was tested. With two or more ligands on the atom, one search alone can miss a far lower form. "], "members": [{"member": "AlF₃", "note": "[Al with 1 CH₃] + Al(CH₃)₃ → [Al with 2 CH₃] + AlF(CH₃)₂. With 2 CH₃, a form with a ligand on a neighbouring atom may lie lower. With 2 CH₃, a ligand is mainly bonded to a neighbouring Al atom. By a learned potential, the surface with 1 CH₃ on its Al atom and 1 F fewer is metastable by about 0.7 eV.", "r²SCAN+rVV10": 1.1, "HSE06-D3(BJ)": 0.97, "rev-vdW-DF2": 0.92, "RPBE": 0.87, "ωB97M-V": 1.03}, {"member": "CrF₃", "note": "[Cr with 1 CH₃] + Al(CH₃)₃ → [Cr with 2 CH₃] + AlF(CH₃)₂. By a learned potential, the surface with 2 CH₃ on its Cr atom and 2 F fewer is metastable by about 1.1 eV. HSE06-D3(BJ), RPBE and rev-vdW-DF2 are less sure here. Its own record lists a doubt.", "r²SCAN+rVV10": 0.12, "HSE06-D3(BJ)": 1.07, "rev-vdW-DF2": 0.16, "RPBE": 0.74}, {"member": "FeF₃", "note": "[Fe with 1 CH₃] + Al(CH₃)₃ → [Fe with 2 CH₃] + AlF(CH₃)₂. In the surface with 1 CH₃ on its Fe atom and 1 F fewer, the gap has all but closed in r²SCAN+rVV10, and the methods can differ much over that. In the surface with 2 CH₃ on its Fe atom and 2 F fewer, the gap has all but closed in r²SCAN+rVV10, and the methods can differ much over that. By a learned potential, the surface with 2 CH₃ on its Fe atom and 2 F fewer is metastable by about 1.0 eV. HSE06-D3(BJ) is less sure here. Its own record lists a doubt.", "r²SCAN+rVV10": -0.1, "HSE06-D3(BJ)": 0.16, "rev-vdW-DF2": -0.36, "RPBE": 0.07}, {"member": "GaF₃", "note": "[Ga with 1 CH₃] + Al(CH₃)₃ → [Ga with 2 CH₃] + AlF(CH₃)₂. With 2 CH₃, a ligand is mainly bonded to a neighbouring Ga atom. By a learned potential, the surface with 2 CH₃ on its Ga atom and 2 F fewer is metastable by about 2.1 eV.", "r²SCAN+rVV10": -0.53, "HSE06-D3(BJ)": -0.5, "rev-vdW-DF2": -0.56, "RPBE": 0.04, "ωB97M-V": -0.56}], "agreement": {"margin": 0.03, "all methods but RPBE": {"on_each_member's_sign": {"agree": 3, "disagree": 1}, "on_each_pair's_order": {"agree": 5, "disagree": 1}}, "all methods": {"on_each_member's_sign": {"agree": 2, "disagree": 2}, "on_each_pair's_order": {"agree": 4, "disagree": 1, "too_close_to_tell": 1}}, "HSE06-D3(BJ) against r²SCAN+rVV10": {"on_each_member's_sign": {"agree": 3, "disagree": 1}, "on_each_pair's_order": {"agree": 5, "disagree": 1}, "mean_difference": 0.277, "mean_absolute_difference_as_percent_of_the_mean_size": 74.1, "mean_absolute_difference_in_changes_between_members_as_percent_of_their_mean_size": 67.9}, "rev-vdW-DF2 against r²SCAN+rVV10": {"on_each_member's_sign": {"agree": 4, "disagree": 0}, "on_each_pair's_order": {"agree": 6, "disagree": 0}, "mean_difference": -0.108, "mean_absolute_difference_as_percent_of_the_mean_size": 27.6, "mean_absolute_difference_in_changes_between_members_as_percent_of_their_mean_size": 20.5}, "ωB97M-V against r²SCAN+rVV10": {"on_each_member's_sign": {"agree": 2, "disagree": 0}, "on_each_pair's_order": {"agree": 1, "disagree": 0}, "mean_difference": -0.05, "mean_absolute_difference_as_percent_of_the_mean_size": 6.1, "mean_absolute_difference_in_changes_between_members_as_percent_of_their_mean_size": 2.5}, "RPBE against r²SCAN+rVV10": {"on_each_member's_sign": {"agree": 2, "disagree": 2}, "on_each_pair's_order": {"agree": 5, "disagree": 0, "too_close_to_tell": 1}, "mean_difference": 0.282, "mean_absolute_difference_as_percent_of_the_mean_size": 85.9, "mean_absolute_difference_in_changes_between_members_as_percent_of_their_mean_size": 57.7}}}, {"quantity": "the energy of the whole removal from this site by that reagent, in eV", "methods_and_checks": ["A model of a step in thermal atomic layer etching. Materials and reagents are varied systematically, so this pair needn't be a known or workable etch. Each value is the energy of its equation's right side less the left, so a large positive one is a very unfavourable step. What isn't in square brackets is a gas. Each gas is the one written molecule, though some would condense or form dimers, as those of Al and Ga do strongly. Plane-wave PAW DFT, with no zero-point terms. Learned potentials proposed the structures, r²SCAN+rVV10 converged them, and any other method is a single point on those. RPBE has no dispersion term, so can put a state that dispersion binds, as it does a large adsorbed molecule, far too high. This sort missed our check against the temperatures at which chlorosilanes and TiCl₄ begin to etch fluoride powders, which tests only an order. Over 17 cases, the energy of an atom's whole removal from one flat face in r²SCAN+rVV10 put 28 of 38 like pairs (74%) in the measured order, where the mark was 75% and chance gives 50%. Those cases rest on seven slabs, and no other ligand or sort of surface was tested. With two or more ligands on the atom, one search alone can miss a far lower form. "], "members": [{"member": "AlF₃", "note": "[surface] + 2 Al(CH₃)₃ → [vacancy] + 3 AlF(CH₃)₂. In r²SCAN+rVV10 the vacancy can heal by 0.7 eV.", "r²SCAN+rVV10": 5.16, "HSE06-D3(BJ)": 4.69, "rev-vdW-DF2": 4.18, "RPBE": 2.66, "ωB97M-V": 4.9}, {"member": "CrF₃", "note": "[surface] + 2 Al(CH₃)₃ → [vacancy] + CrF(CH₃)₂ + 2 AlF(CH₃)₂. In r²SCAN+rVV10 the vacancy can heal by 1.5 eV. HSE06-D3(BJ), RPBE and rev-vdW-DF2 are less sure here. Its own record lists a doubt. ", "r²SCAN+rVV10": 5.06, "HSE06-D3(BJ)": 4.81, "rev-vdW-DF2": 3.75, "RPBE": 2.15}, {"member": "FeF₃", "note": "[surface] + 2 Al(CH₃)₃ → [vacancy] + FeF(CH₃)₂ + 2 AlF(CH₃)₂. The Fe ion's spin changes, on which methods differ much. In r²SCAN+rVV10 the vacancy can heal by 0.5 eV. HSE06-D3(BJ) is less sure here. Its own record lists a doubt.", "r²SCAN+rVV10": 3.11, "HSE06-D3(BJ)": 2.77, "rev-vdW-DF2": 1.85, "RPBE": 0.68, "ωB97M-V": 3.15}, {"member": "GaF₃", "note": "[surface] + 2 Al(CH₃)₃ → [vacancy] + GaF(CH₃)₂ + 2 AlF(CH₃)₂. In r²SCAN+rVV10 the vacancy can heal by 1.1 eV.", "r²SCAN+rVV10": 2.04, "HSE06-D3(BJ)": 1.57, "rev-vdW-DF2": 1.01, "RPBE": -0.33, "ωB97M-V": 1.8}], "agreement": {"margin": 0.03, "all methods but RPBE": {"on_each_member's_sign": {"agree": 4, "disagree": 0}, "on_each_pair's_order": {"agree": 5, "disagree": 1}}, "all methods": {"on_each_member's_sign": {"agree": 3, "disagree": 1}, "on_each_pair's_order": {"agree": 5, "disagree": 1}}, "HSE06-D3(BJ) against r²SCAN+rVV10": {"on_each_member's_sign": {"agree": 4, "disagree": 0}, "on_each_pair's_order": {"agree": 5, "disagree": 1}, "mean_difference": -0.382, "mean_absolute_difference_as_percent_of_the_mean_size": 10.0, "mean_absolute_difference_in_changes_between_members_as_percent_of_their_mean_size": 7.0}, "rev-vdW-DF2 against r²SCAN+rVV10": {"on_each_member's_sign": {"agree": 4, "disagree": 0}, "on_each_pair's_order": {"agree": 6, "disagree": 0}, "mean_difference": -1.15, "mean_absolute_difference_as_percent_of_the_mean_size": 29.8, "mean_absolute_difference_in_changes_between_members_as_percent_of_their_mean_size": 10.8}, "ωB97M-V against r²SCAN+rVV10": {"on_each_member's_sign": {"agree": 3, "disagree": 0}, "on_each_pair's_order": {"agree": 3, "disagree": 0}, "mean_difference": -0.153, "mean_absolute_difference_as_percent_of_the_mean_size": 5.2, "mean_absolute_difference_in_changes_between_members_as_percent_of_their_mean_size": 9.6}, "RPBE against r²SCAN+rVV10": {"on_each_member's_sign": {"agree": 3, "disagree": 1}, "on_each_pair's_order": {"agree": 6, "disagree": 0}, "mean_difference": -2.55, "mean_absolute_difference_as_percent_of_the_mean_size": 66.4, "mean_absolute_difference_in_changes_between_members_as_percent_of_their_mean_size": 14.9}}}]}